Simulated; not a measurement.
{"formula": "MnPt6In", "space_group": "Fm-3m", "property": "magnetic moments under pressure", "method": {"name": "r²SCAN, from cells of slightly less and more volume with the shape and atoms relaxed, at 0 K", "program": "dft", "known_error": "In our tests of r²SCAN on three strongly magnetic metals, the net moment's fall with pressure was within 12% of the measured one in two of them, but three times too small in YFe₂, and in 29 crystals whose d ln m/d ln V was 1 or more, another meta-GGA found no magnetic order in half, and typically differed by a factor of two in the rest."}, "notes": ["The values leave out spin–orbit coupling.", "The remaining notes are on the crystal's structure and ground state.", "r²SCAN can give a metal moments that are too large, or that the real one lacks, and can choose the wrong order."], "caution": "The crystal's structure or ground state is in some doubt; see the notes after the results.", "structure": {"cell": {"a": 7.937}, "sites": [["Mn", "4a", 0, 0, 0], ["Pt", "24d", 0, 0.25, 0.25], ["In", "4b", 0.5, 0.5, 0.5]], "relaxed_in": "r²SCAN", "starting_structure": "a calculated one, made by putting other elements into a structure from the Materials Project or the Crystallography Open Database and relaxing it with the learned potential PET-OMat"}, "values": {"log_moment_slope_with_log_volume": 0.36, "hydrostatic_bulk_modulus_GPa": 220}, "ground_state": {"method": "r²SCAN", "program": "dft", "energy_above_hull_meV_per_atom": 22, "magnetic_order": "antiferromagnetic"}, "notes_on_the_results": {"notes": ["With 2% less and more volume (steps of 0.02 in ln V), and the shape and atoms relaxed, in the same magnetic order, the pressure changes by +4.63 and −4.16 GPa, which is a bulk modulus of 220 GPa.", "The integral of the spin density's size, which is 0.58 μB per atom, changes by −0.75% when squeezed and by +0.71% when stretched, so d ln m/d ln V is 0.36.", "The remaining notes are on the crystal's structure and ground state.", "Another structure of this formula, one from Alexandria in space group P4/mmm, lies 17 meV per atom below the crystal."]}, "run_times": {"this_property": ["r²SCAN relaxation in a fixed cell, 7 runs (16 atoms, 392 k-points, spin-polarised, 1 step): 14 to 50 s each on 16 vCPUs, summing to 3.5 min."]}}